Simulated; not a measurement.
{"title": "Diffusion of Ag through TaSi₂, by Si vacancies", "series": ["Ag in silicides, on a non-metal's site", "Guests in TaSi₂, on the Si site"], "method": "Plane-wave PAW DFT in our DFT code, in a neutral periodic cell of the ideal crystal, of fixed size, at 0 K, with no zero-point energy or spin–orbit coupling. The learned potential PET-OMat-S 1.0 proposed starting structures, and gives none of the values. r²SCAN relaxed them with quicker settings: a 2×2×2 k-mesh, a smearing of 0.2 eV, coarser grids, larger cores for a host's late metals, and plane waves that fade out around 390 eV. r²SCAN's energies are single points at those structures, on a 5×5×5 mesh (interpolated from a coarser one) with that cutoff at 450 eV and a search for lower electronic and magnetic states, and are extrapolated from a smearing of 0.1 eV to none. PBEsol, RPBE and optB86b-vdW gave single points on the coarse mesh, with spin only where r²SCAN has moments and with those structures stretched to each one's own lattice, and take r²SCAN's correction for the mesh. Tantalum has 13 valence electrons.", "search": "The potential found 27 forms and tried 81 paths between them. r²SCAN then made 18 relaxations, screened the saddles that could matter by single points, and made 11 climbing-image elastic bands, from bent starts. No saddle's vibrations were calculated. The search allows one vacancy, within 5.5 Å of the guest, and at most one host atom on a wrong site, so it leaves out clusters of vacancies. This is diffusion through the perfect lattice, while in a real film grain boundaries are often much faster.", "definitions": "The migration barrier is the highest saddle of the lowest path found on which the guest can travel without end, over the defect's lowest form. The pair has to travel as a whole, so the vacancy must also get round the guest, or leave it and come back. A binding energy is positive where the two attract. The activation energies are the highest saddle over the lone guest on its site, with and without the cost of making the vacancy, and hold at low temperature while few guests are paired. But where a vacancy costs less than the binding energy, most guests on these sites are paired in equilibrium, so the one with equilibrium vacancies counts from the pair, and equals the migration barrier. Clusters aren't allowed for. A guest that prefers another sort of site has to pay that difference too. A removed host atom goes to a reservoir at either of two limits. Each is where the host meets that pure element (body-centred cubic Ta; diamond-cubic Si) or, if that comes first, where the other element's vacancies cost nothing. Each method has its own limits, which are named as in r²SCAN. These are outer bounds, which ignore antisites, the host's other compounds and any that the guest would form. A relaxation volume is by how much the defect would swell the crystal at a fixed shape (which the bulk modulus also assumes), and directions are on the conventional cell's three axes.", "known_errors": "Against measurements, the main method's activation energies with equilibrium vacancies, taken at a pure element's chemical potential or midway between the two and not at these records' narrower limits, were 51% off on average (2.25 eV, and at worst 101% too high, for Mo in MoSi₂) for 10 cases in TiC, ZrC, NbC, NiAl, MoSi₂, TiSi₂, CoSi₂ and TiN, and 9 were too high. That misses our mark for the values. The other functionals erred alike. The cell's size and the search's limits explain a part. The rest, which wasn't tested, is probably that real samples are off stoichiometry, and diffuse by clusters of defects or along boundaries. So diffusion in a real film may be many decades faster. The barrier wasn't checked apart from the other terms. In tests, a final mesh 1.6 times as dense moved 9 barriers by 0.01 eV on average (0.4% of their size, and 0.03 eV at most), and 21 vacancies' formation energies by 0.03 eV on average (1.4% of their size, and 0.13 eV at most). Cells of twice the size moved 14 barriers by 0.09 eV on average (3.0% of their size, and 0.39 eV at most), and 12 vacancies' formation energies by 0.07 eV on average (2.3% of their size, and 0.29 eV at most). VASP in our DFT code's place moved 7 barriers by 0.01 eV on average (0.3% of their size, and 0.02 eV at most), and 4 vacancies' formation energies by 0.01 eV on average (0.3% of their size, and 0.02 eV at most). The search can miss a lower path or form. Of 53 routes that a test searched again, twice as hard and with other potentials, 4 ended with a saddle or a resting form over 0.1 eV lower, and 2 with one that much higher, by up to 23% of the barrier. Binding energies are less sure in proportion. The denser mesh moved 7 of them by 0.03 eV on average (9% of their size, and 0.06 eV at most), and the larger cells moved 10 by 0.04 eV (10%, and 0.14 eV at most).", "host": {"name": "TaSi₂", "structure": "CrSi₂ type", "space_group": "P6_222 (180)", "r²SCAN lattice constants, Å": [4.777, 4.777, 6.556], "r²SCAN bulk modulus, GPa": 196, "supercell": "162 sites, at least 13.11 Å from their images", "formation energy, eV per atom": {"r²SCAN": -0.46, "PBEsol": -0.58, "RPBE": -0.44, "optB86b-vdW": -0.45}, "r²SCAN mean Bader charges, e": {"Ta": 0.94, "Si": -0.47}, "r²SCAN chemical potentials, in eV from the pure elements'": {"Ta-rich": {"Ta": 0.0, "Si": -0.69}, "Si-rich": {"Ta": -1.38, "Si": 0.0}}}, "values": {"migration barrier, eV": {"r²SCAN": 1.01, "PBEsol": 0.89, "RPBE": 0.86, "optB86b-vdW": 0.82}, "vacancy's formation energy, eV": {"against pure Si": {"r²SCAN": 1.99, "PBEsol": 2.32, "RPBE": 1.81, "optB86b-vdW": 1.97}, "Ta-rich": {"r²SCAN": 1.3, "PBEsol": 1.44, "RPBE": 1.15, "optB86b-vdW": 1.29}, "Si-rich": {"r²SCAN": 1.99, "PBEsol": 2.32, "RPBE": 1.81, "optB86b-vdW": 1.97}}, "activation energy with equilibrium vacancies, eV": {"Ta-rich": {"r²SCAN": 2.22, "PBEsol": 2.31, "RPBE": 1.96, "optB86b-vdW": 2.08}, "Si-rich": {"r²SCAN": 2.91, "PBEsol": 3.18, "RPBE": 2.63, "optB86b-vdW": 2.76}}, "binding energy of the lowest pair, eV": {"r²SCAN": 0.09, "PBEsol": 0.02, "RPBE": 0.05, "optB86b-vdW": 0.03}, "activation energy at a fixed concentration of vacancies, eV": {"r²SCAN": 0.92, "PBEsol": 0.87, "RPBE": 0.81, "optB86b-vdW": 0.79}, "r²SCAN binding energy of a pair 5.41 Å apart, partly with the quicker settings, eV": -0.05, "the path's highest hop that moves the guest": {"in which": "the guest moves 2.27 Å", "its top over the lowest pair, eV": {"r²SCAN": 0.68, "PBEsol": 0.71, "RPBE": 0.62, "optB86b-vdW": 0.66}}, "directions": "That barrier is for travel along [0 0 1] or any equivalent. A vacancy that goes further than 5.5 Å from the guest wasn't tried, and might open more directions at that barrier.", "migration barrier in all three dimensions (an upper bound), eV": {"r²SCAN": 1.17, "PBEsol": 1.11, "RPBE": 1.04, "optB86b-vdW": 1.03}, "agreement": "r²SCAN, PBEsol, RPBE and optB86b-vdW put the migration barrier from 0.82 to 1.01 eV, a spread of 19% of r²SCAN's value."}, "rates": {"about": "Each is log₁₀ of a rate in s⁻¹, as ν exp(−E/kT) with that functional's energy. ν is 5.3 THz, the frequency in a sine-shaped well of the limiting hop's r²SCAN height, length and mass. That leaves out the entropy and the number of equivalent hops, which can add two or more decades, and an error of 0.1 eV is 0.75 decades at 400 °C.", "one pair's passages over the highest saddle": {"100 °C": {"r²SCAN": -0.9, "PBEsol": 0.8, "RPBE": 1.0, "optB86b-vdW": 1.6}, "400 °C": {"r²SCAN": 5.2, "PBEsol": 6.1, "RPBE": 6.3, "optB86b-vdW": 6.6}, "800 °C": {"r²SCAN": 8.0, "PBEsol": 8.6, "RPBE": 8.7, "optB86b-vdW": 8.9}}}, "the lowest form, in r²SCAN": {"form": "The guest is on a site of Si, 0.16 Å from its centre. Empty site: Si (2.4 Å from the guest).", "guest's nearest atoms' distances, Å": {"Si": [2.64, 2.66, 2.7, 2.81, 3.02, 3.04, 3.23, 3.37], "Ta": [2.68, 2.78, 2.81, 2.85, 2.89]}, "guest's Bader charge, e": -0.44, "guest's Bader volume, Å³": 16.8, "guest's moment, μB": 0.0, "relaxation volume, Å³": 5.1, "atoms around the guest (x y z from it, Å)": "Si -2.27 -1.35 -0.12; Si 0.08 2.66 -0.13; Ta 1.35 -0.81 2.17; Si -0.01 -1.38 -2.32; Ta 0.03 1.37 -2.41; Ta -2.44 1.36 -0.20; Si 2.46 -1.35 -0.13; Ta 0.05 -2.85 -0.14; Ta 2.53 1.38 -0.13; Si -1.12 -1.93 2.03; Si 1.13 1.97 2.02; Si -2.25 -0.09 -2.32; Si 2.46 -0.05 -2.31"}, "the highest saddle, in r²SCAN": {"on a hop in which": "an atom of Si moves 2.39 Å", "that atom's nearest atoms' distances, Å": {"Ta": [2.45, 2.48, 3.19], "Ag": [2.52], "Si": [2.56, 2.79, 2.84]}, "guest's nearest atoms' distances, Å": {"Si": [2.52, 2.57, 2.61, 2.73, 2.75, 3.13, 3.24, 3.26], "Ta": [2.71, 2.71, 2.83, 2.85, 2.88]}, "guest's Bader charge, e": -0.58, "guest's Bader volume, Å³": 15.9, "guest's moment, μB": 0.0, "relaxation volume, Å³": 8.1, "atoms around the guest (x y z from it, Å)": "Si -2.20 -0.75 -0.97; Si -1.20 0.62 2.19; Si -0.06 -1.38 -2.22; Ta 0.00 1.45 -2.29; Ta 1.25 -0.71 2.30; Si 2.40 -1.30 0.01; Si 0.07 2.75 0.00; Ta 0.00 -2.83 0.00; Ta -2.43 1.49 0.08; Ta 2.49 1.44 0.01; Si -1.21 -1.96 2.12; Si 2.41 0.00 -2.16; Si 1.20 2.12 2.18"}, "path": {"about": "Energies here are r²SCAN's with the quicker settings, over form A, which is the lowest with the final ones. These hops can be repeated without end, and each round advances the guest by 2.19 Å along [0 0 1] on average.", "forms": {"A": {"energy, eV": 0.0, "form": "The guest is on a site of Si, 0.16 Å from its centre. Empty site: Si (2.4 Å from the guest)."}, "B": {"energy, eV": 0.31, "form": "The guest is on a site of Si, 0.05 Å from its centre. Empty site: Si (3.1 Å from the guest)."}, "C": {"energy, eV": 0.04, "form": "The guest is on a site of Si, 0.08 Å from its centre. Empty site: Si (2.5 Å from the guest)."}}, "hops": [{"from": "A", "to": "B", "in which": "an atom of Si moves 2.48 Å", "top, eV": 0.72}, {"from": "B", "to": "C", "in which": "an atom of Si moves 2.39 Å", "top, eV": 0.98}, {"from": "C", "to": "B", "in which": "an atom of Si moves 2.39 Å", "top, eV": 0.98}, {"from": "B", "to": "A", "in which": "an atom of Si moves 2.48 Å", "top, eV": 0.72}, {"from": "A", "to": "A", "in which": "the guest moves 2.27 Å", "top, eV": 0.7}]}, "run_times": ["r²SCAN relaxation of the perfect supercell, in our DFT code (162 atoms): 145 s on 16 vCPUs (AMD EPYC).", "r²SCAN single points at the full cutoff, on the fine mesh with a search for lower electronic states, and on the coarse mesh, in our DFT code, 11 runs (161 to 162 atoms): 436 to 893 s each on 32 vCPUs (AMD EPYC, Intel Xeon).", "single points in PBEsol, RPBE, optB86b-vdW, in our DFT code, 4 runs (161 to 162 atoms): 148 to 3,100 s each on 8 vCPUs (AMD EPYC, Intel Xeon).", "relaxations of a reference crystal or molecule in each functional, in our DFT code, 8 runs (1 to 9 atoms): 5 to 46 s each on 8 vCPUs (AMD EPYC).", "a search for forms and paths with the learned potential PET-OMat-S 1.0, which only proposes structures (161 atoms): 588 s on 8 vCPUs (AMD EPYC).", "a stretch of the search for the lowest path, which is many r²SCAN relaxations and elastic bands, in our DFT code, 3 runs (161 atoms): 1,464 to 2,781 s each on 16 vCPUs (AMD EPYC).", "a search for single sites' forms with the learned potential PET-OMat-S 1.0, which only proposes structures, 2 runs (161 to 162 atoms): 95 to 224 s each on 4 vCPUs (AMD EPYC, Intel Xeon).", "r²SCAN relaxations of one site, in our DFT code, 2 runs (161 to 162 atoms): 150 to 358 s each on 8 vCPUs (AMD EPYC)."]}